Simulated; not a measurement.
{"formula": "BaIrO3", "space_group": "Pm-3m", "property": "relaxed structure and ground state", "method": {"name": "r²SCAN+D3", "program": "dft", "in_general": "The crystal is relaxed with density functional theory in a plane-wave PAW code, using r²SCAN+D3, with spin. That is r²SCAN, a meta-GGA functional, with the D3(BJ) correction for dispersion forces. DFT starts from a learned potential's guess (PET-MAD or PET-OMat) where that lies near the starting structure, and from the starting structure too where the guess goes far. A few collinear magnetic orders are tried wherever a moment survives, and the relaxation keeps the starting symmetry unless such an order lowers it. All this is at 0 K, for perfectly ordered crystals, without zero-point energy, spin–orbit coupling or a Hubbard U. D3 adds an attraction between pairs of atoms, whose strength goes by their elements and their numbers of neighbours. It is used with Becke–Johnson damping and without its three-body term. D4 has one, but its pair terms differ too, since they depend on charges and have other fitted numbers. In the binding between layers, chains or molecules, that difference outweighed the triples in about half of 38 crystals that we compared. For some elements the pairs' strength can change abruptly with the number of neighbours, which put steps of up to 75 meV per atom in the energies of their measured crystals as we scaled the cells. Such steps turned up with Cr, Mn, Fe, Co, Ni, Ge, Mo, Tc, Ru, Pd, In, Sn, W, Re, Tl and Pb, though seldom with some of them.", "caveats": ["The ground state's runs didn't search the filling of the open d or f shell, so a state of lower energy, perhaps with a gap, may have been missed."]}, "values": {"volume_Å3_per_atom": 12.94, "density_g_per_cm3": 9.69, "formation_energy_eV_per_atom": -1.746, "band_gap_eV": 0.0, "magnetic_order": "antiferromagnetic", "net_spin_moment_μB_per_formula_unit": 0.0, "largest_atomic_spin_moment_μB": 0.25}, "structure": {"cell": {"a": 4.015}, "sites": [["Ba", "1a", 0, 0, 0], ["Ir", "1b", 0.5, 0.5, 0.5], ["O", "3c", 0, 0.5, 0.5]], "relaxed_in": "r²SCAN+D3", "starting_structure": "a calculated one from the Materials Project", "before_relaxation": {"space_group": "Pm-3m", "cell": {"a": 4.077}, "sites": [["Ba", "1a", 0, 0, 0], ["Ir", "1b", 0.5, 0.5, 0.5], ["O", "3c", 0, 0.5, 0.5]]}}, "notes_on_the_results": {"notes": ["Relaxed BaIrO₃: space group Pm-3m, 5 atoms in the primitive cell, 12.94 Å³ per atom, 9.69 g/cm³", "Neighbours: Ba has 12 O at 2.84 Å [BaO₁₂ cuboctahedron]. Ir has 6 O at 2.01 Å [IrO₆ octahedron]. O has 2 Ir at 2.01 Å (180° apart) and 4 Ba at 2.84 Å. The shortest Ba–Ir distance is 3.48 Å.", "Formation energy: −1.746 eV per atom, from bcc Ba (space group Im-3m), fcc Ir (space group Fm-3m) and O₂ molecules.", "Magnetism: undecided, since the lowest states are too close to rank with confidence. The results here are for one of them, which is antiferromagnetic, with no net moment. Spins are opposed in 1/3 of the Ir–Ir pairs at 4.01 Å and in 2/3 at 5.68 Å. The spins form alternating (100) layers, 4.0 Å apart. The pairs that O bridges at over 140° are Ir–O–Ir at 4.01 Å (180°), 1/3 opposed. The moments within atomic spheres, whose radii are about 0.4 of each atom's shortest bond and so grow with it, are Ir ±0.25; O ±0.08 and 0.00 μB.", "This is the lowest state found from nine collinear starts. On the structure relaxed from parallel spins, rougher runs with fewer k-points give the states these energies in meV per Ir, by the share of Ir–Ir pairs that are opposed: this order (1/3 at 4.01 Å), −0.5; parallel, 0. With each relaxed and with the full k-points, this state lies 3.2 meV per Ir below the state without moments.", "This order strains the crystal by up to 0.3%, which is averaged out in the structure above.", "Band gap (r²SCAN+D3): none, so it is a metal. The density of states at the Fermi level, averaged over about 0.1 eV, is 0.61 per eV per atom."]}, "run_times": {"this_calculation": ["The learned potential PET-MAD, first guess at the structure, which DFT may not use (5 atoms): 11 s on 4 vCPUs (AMD EPYC).", "r²SCAN+D3 single point, 28 runs: from 4 s (5 atoms, 7×7×7 k-mesh, light settings) to 15 s (5 atoms, 12×12×12 k-mesh, spin-polarised) on 4 vCPUs, summing to 3.6 min.", "r²SCAN+D3 single point (10 atoms, 864 k-points, spin-polarised): 8 s on 16 vCPUs (AMD EPYC).", "r²SCAN+D3 relaxation (5 atoms, 9×9×9 k-mesh, spin-polarised, 4 steps): 13 s on 4 vCPUs (Intel Xeon).", "r²SCAN+D3 relaxation, 2 runs (10 atoms, spin-polarised): 15 s (294 k-points, 5 steps) and 18 s (864 k-points, 4 steps) on 16 vCPUs.", "r²SCAN+D3 single point with band energies (10 atoms, 864 k-points, bands at 160 k-points, spin-polarised): 15 s on 16 vCPUs (AMD EPYC).", "s-dftd3, D3 dispersion energies at several volumes (5 atoms): 1 s on 4 vCPUs (AMD EPYC).", "Together these used 31 vCPU-minutes."]}}